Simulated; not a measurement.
{"formula": "K5US5", "space_group": "C2/m", "property": "Bader charges", "method": {"name": "r²SCAN+rVV10, with Bader's analysis of the density", "program": "our DFT code", "known_error": "In our tests on over 100 crystals, our DFT code's and VASP's mean charges of an element differed by 0.01 e in the median, and by about 0.3 e at most, in perchlorates, where our DFT code's match a calculation with all the electrons."}, "notes": ["A Bader charge is not an oxidation state: in a salt it's usually smaller, and in an alloy it also counts how the atoms share the space.", "Our own script averages the atoms' charges, and gives any maximum of the density on a bond between two like atoms of a non-metal or metalloid to those atoms.", "The values leave out spin–orbit coupling.", "The remaining notes are on the crystal's structure and ground state.", "A partly filled 5f shell has several states in r²SCAN, and a calculation can end in one that is up to 0.1 eV per atom above the lowest, with another gap and another ranking of the magnetic orders.", "The ground state's moments on uranium are the spins alone, without the orbital moments that spin–orbit coupling brings. The real moments on uranium, and their order, may be quite different, or they may vanish.", "r²SCAN puts the filled 5f levels of uranium too high and the empty ones too low, so the real gap may be much wider than r²SCAN's.", "With spin–orbit coupling a gap in r²SCAN+rVV10 is usually too narrow, so it needn't be nearer the real one than the gap without.", "r²SCAN+rVV10 can choose the wrong magnetic order, or give one to a crystal that really has none."], "values": {"mean_charges_e": {"K": 0.8, "U": 2.21, "S": -1.24}, "mean_basin_volumes_Å3": {"K": 21.7, "U": 19.6, "S": 37.0}}, "structure": {"cell": {"a": 14.337, "b": 5.857, "c": 8.496, "beta": 109.28}, "sites": [["K", "2a", 0, 0, 0], ["K", "4i", 0.3031, 0, 0.1849], ["K", "4i", 0.3251, 0, 0.6546], ["U", "2c", 0, 0, 0.5], ["S", "2d", 0, 0.5, 0.5], ["S", "4i", 0.1324, 0, 0.3549], ["S", "4i", 0.14, 0, 0.7921]], "relaxed_in": "r²SCAN+rVV10", "starting_structure": "a calculated one from the Alexandria database"}, "ground_state": {"method": "r²SCAN+rVV10", "program": "our DFT code", "energy_above_hull_meV_per_atom": 42, "magnetic_order": "antiferromagnetic"}, "notes_on_the_results": {"notes": ["The basins leave out 7% of the cell, where the density is under 0.001 electrons per bohr³."]}, "run_times": {"this_property": ["Our DFT code, r²SCAN+rVV10 single point with Bader charges (22 atoms, 60 k-points, spin-polarised): 85 s on 16 vCPUs (Intel Xeon)."]}}